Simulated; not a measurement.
{"formula": "WOF3", "space_group": "C2/m", "property": "electric field gradients and quadrupole couplings", "method": {"name": "r²SCAN+U+rVV10 (U = 3 eV on W)", "program": "dft", "known_error": "In our tests on 74 crystals, none a known magnet or with a U, 83 quadrupole couplings lay typically 10% from the measured ones, but small ones can be far off, and in four salts with nearly degenerate d orbitals Fe's Mössbauer splittings were mostly 1.6 to 3 times too large."}, "notes": ["The gradients are for atoms at rest. Vzz is the tensor's principal value of largest size. A coupling is the size of eQVzz/h, for the isotope's tabulated quadrupole moment Q (Stone, IAEA, INDC(NDS)-0833, 2021). A site's number counts its element's sites in the structure's order.", "Spin–orbit coupling is left out, which can move the gradients at and beside W. In our tests it moved some heavy elements' by next to nothing, and Bi's in Bi₂Se₃ by over half.", "We haven't compared a gradient at W with measurement, so the known error doesn't cover it.", "The gradients are those of the magnetic state, whose order, uneven filling of the orbitals or slight distortion can give a site a gradient or an asymmetry that the structure's symmetry forbids. Where it makes a site's atoms differ, the largest is given. An NQR line leaves out the hyperfine field of that order, which would split it.", "The remaining notes are on the crystal's structure and ground state.", "The magnetic orders were compared without spin–orbit coupling, which is strong on W, and can change which is lowest.", "r²SCAN+U+rVV10 can choose the wrong magnetic order, or give one to a crystal that really has none.", "A U can give moments to a compound with one d electron that really has none, as it does the metal SrVO₃, and VO₂, whose ions really pair."], "caution": "The crystal's structure or ground state is in some doubt; see the notes after the results.", "structure": {"cell": {"a": 5.527, "b": 8.126, "c": 5.509, "beta": 90.17}, "sites": [["W", "4i", 0.2228, 0, 0.2491], ["O", "2a", 0, 0, 0], ["O", "2c", 0, 0, 0.5], ["F", "2b", 0, 0.5, 0], ["F", "2d", 0, 0.5, 0.5], ["F", "8j", 0.2185, 0.2732, 0.756]], "relaxed_in": "r²SCAN+U+rVV10 (U = 3 eV on W)", "starting_structure": "a guess, made by putting other elements into another crystal's structure, and relaxing or resizing it with learned potentials"}, "values": {"sites": {"W": {"Vzz_1e21_V_per_m2": 23.8, "asymmetry": 0.08}, "O1": {"Vzz_1e21_V_per_m2": 2.06, "asymmetry": 0.41, "Vzz_axis": "at 12° to its shortest bond (to W)", "isotope": "17O", "quadrupole_coupling_size_MHz": 1.28, "highest_NQR_line_MHz": 0.371}, "O2": {"Vzz_1e21_V_per_m2": 4.94, "asymmetry": 0.41, "Vzz_axis": "towards a neighbouring W", "isotope": "17O", "quadrupole_coupling_size_MHz": 3.06, "highest_NQR_line_MHz": 0.889}, "F1": {"Vzz_1e21_V_per_m2": 14.0, "asymmetry": 0.11}, "F2": {"Vzz_1e21_V_per_m2": 13.4, "asymmetry": 0.2}, "F3": {"Vzz_1e21_V_per_m2": 8.03, "asymmetry": 0.5}}}, "ground_state": {"method": "r²SCAN+U+rVV10", "program": "dft", "energy_above_hull_meV_per_atom": 0, "magnetic_order": "antiferromagnetic"}, "notes_on_the_results": {"notes": ["By Löwdin's projections, O1's p orbital along the axis of Vzz holds 1.55 electrons, and the two across it 1.60 each on average; O2's p orbital along the axis of Vzz holds 1.54 electrons, and the two across it 1.66 each on average. These counts move charge from anions to cations, so they compare only between sites with like neighbours, and to about 0.03 electron. In our tests an imbalance of under 0.2 electron followed the gradient poorly.", "The remaining notes are on the crystal's structure and ground state.", "The crystal's structure is within 0.1 Å of space group Cmcm.", "The crystal's relaxation began in space group Cmcm with 10 atoms in the primitive cell, and didn't keep that symmetry.", "The gap in r²SCAN+U+rVV10 may be too narrow, but a U on Mo or W can also open a gap in a crystal that is really a metal."]}, "run_times": {"this_property": ["r²SCAN+U+rVV10 single point with electric field gradients (20 atoms, 168 k-points, spin-polarised): 46 s on 16 vCPUs (Intel Xeon).", "r²SCAN+U+rVV10 single point (20 atoms, 168 k-points, spin-polarised): 23 s on 16 vCPUs (AMD EPYC).", "Together these used 18 vCPU-minutes."]}}